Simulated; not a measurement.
{"formula": "Cs2LiNiF6", "space_group": "C2/m", "property": "effective masses", "method": {"name": "r²SCAN+U without spin–orbit coupling or phonons, as the bare bands' conductivity masses, averaged over each edge's carriers at 300 K", "program": "The DFT code and BoltzTraP2 26.3.1"}, "notes": ["A carrier's mass is the harmonic mean over directions.", "The distance to the next band is the least at one k-point, among the states within 0.1 eV of the edge.", "A density-of-states mass is that of one band with both spins which would hold as many carriers.", "The moments are held in their order, which a real crystal may have lost at 300 K. Another order, even of nearly the same energy, can halve or double a heavy mass.", "Values are capped at 50 mₑ. A heavier mass is only rough, and the interpolation's noise can make it far too light.", "These masses can depend strongly on the U, and with the same U two codes differed by a quarter in one of our tests. Real carriers in such a crystal may hop as small polarons, which are left out.", "Coordinates of k are in the reciprocal axes of the conventional cell.", "The remaining notes are on the crystal's structure and ground state.", "In our tests on five chlorides and bromides, the gap in r²SCAN with a U was up to 1.5 eV too narrow. We have tested no fluoride, whose gap may be several eV too narrow.", "r²SCAN+U can choose the wrong magnetic order, or give one to a crystal that really has none.", "With a U, an order of the d orbitals can distort a crystal far more than it really does."], "caution": "Some of these results are doubtful; see the notes after them.", "values": {"electron_mass_mₑ": 35, "electron_masses_by_direction_mₑ": {"at 3° from the normal to the bc plane": 21, "along b": 33, "at 3° from c": "over 50"}, "electron_density_of_states_mass_mₑ": 12, "effective_density_of_conduction_states_at_300_K_per_cm3": 1.1e+21, "conduction_bottom_at": "zone-boundary point k = (1, 0, 0)", "distance_to_the_next_conduction_band_of_its_spin_eV": "over 5", "distance_to_the_conduction_bottom_of_the_other_spin_eV": 1.39, "hole_mass_mₑ": 24, "hole_masses_by_direction_mₑ": {"along b": 13, "at 6° from c": 24, "at 6° from the normal to the bc plane": "over 50"}, "hole_density_of_states_mass_mₑ": 11, "effective_density_of_valence_states_at_300_K_per_cm3": 9.2e+20, "valence_top_at": "Γ", "distance_to_the_next_valence_band_of_its_spin_eV": 0.97, "distance_to_the_valence_top_of_the_other_spin_eV": 0.88}, "structure": {"cell": {"a": 10.623, "b": 6.264, "c": 4.993, "beta": 90.73}, "sites": [["Cs", "4i", 0.3369, 0, 0.2357], ["Li", "2a", 0, 0, 0], ["Ni", "2c", 0, 0, 0.5], ["F", "4i", 0.1359, 0, 0.7155], ["F", "8j", 0.0711, 0.2081, 0.263]], "relaxed_in": "r²SCAN+U (U = 2.4 eV on Ni)", "starting_structure": "a calculated one, made by putting other elements into a structure from the Materials Project or the Crystallography Open Database and relaxing it with the learned potential PET-OMat"}, "ground_state": {"method": "r²SCAN+U", "program": "dft", "energy_above_hull_meV_per_atom": 12, "magnetic_order": "ferromagnetic", "kind_of_order_is_decided_in_this_method": false}, "notes_on_the_results": {"notes": ["Electrons, whose edge lies at the zone-boundary point k = (1, 0, 0): 20.7 mₑ at 3° from the normal to the bc plane, 32.9 along b and 140 at 3° from c, with a harmonic mean of 35.0. Their density-of-states mass, that of one band with both spins which would hold as many carriers as all their valleys do, is 12.2 mₑ. At the edge's own wavevector, the next band of its spin lies 6.88 eV higher. Among the states within 0.1 eV of the edge, that vertical distance falls to about 5.68 eV. The other spin's edge lies about 1.39 eV higher.", "Holes, whose edge lies at Γ: 12.8 mₑ along b, 24.3 at 6° from c and 260 at 6° from the normal to the bc plane, with a harmonic mean of 24.4. Their density-of-states mass, that of one band with both spins which would hold as many carriers as all their valleys do, is 11.0 mₑ. At the edge's own wavevector, the next band of its spin lies 1.02 eV lower. Among the states within 0.1 eV of the edge, that vertical distance falls to about 0.97 eV. The other spin's edge lies about 0.88 eV lower.", "The gap of these bands, 1.22 eV, is well under HSE06's, 3.02, but HSE06 can overstate the gaps of such compounds, so either may be the nearer.", "The remaining notes are on the crystal's structure and ground state.", "The crystal's relaxation began in space group P-3m1 with 10 atoms in the primitive cell, and didn't keep that symmetry.", "The magnetic order is undecided, since the lowest states are too close to rank with confidence."], "on_the_method": {"known_error": "We have no test on magnets or on bands as narrow as its electrons' and holes', whose masses depend strongly on the functional and the U, and whose real carriers often hop as small polarons."}}, "run_times": {"this_property": ["r²SCAN+U single point with band energies, 4 runs (10 atoms, 240 k-points, spin-polarised): from 15 s (bands at 86 k-points) to 18 s (bands at 320 k-points) on 16 vCPUs, summing to 65 s.", "BoltzTraP2, band interpolation and Boltzmann transport (10 atoms, 2 bands, 191 irreducible k-points): 4 s on 4 vCPUs (AMD EPYC).", "Together these used 18 vCPU-minutes."]}}